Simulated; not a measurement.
{"formula": "Sc4SiAsSe2", "space_group": "P2/m", "property": "optical response and colour of a metal", "method": {"name": "r²SCAN", "program": "dft", "known_error": "In our tests on 21 metals, its reflectance near 633 nm missed the measured one by 4 percentage points in the median, but by 19 to 28 in copper, TiN and AuAl₂, and in an earlier test by 38 in VN."}, "notes": ["The spectrum is that of independent particles, without local fields or spin–orbit coupling. The free electrons' damping isn't calculated, but taken as 0.1 eV. The transitions between bands are smeared by 0.1 eV, and their lifetimes, which would smooth peaks and dips, are left out.", "A reflectance is a flat surface's at normal incidence, and the colour is that of its mirror reflection in daylight. They and ε are means over polarisations. The film is free-standing and has that mean ε, and the sunlight is AM1.5G. The sphere is far smaller than the wavelength, and a value for a range is a mean over photon energy.", "The lowest plasmon is taken as the first energy at which ε₁ rises through zero with an ε₂ under 2, or under 5 if that zero is sharp. The strongest peak of energy loss can lie far higher. Over 8 eV ε₁ often grazes zero, so the plasmon can be many eV wide, and another zero could have counted. Its energy hasn't been tested against measurement."], "structure": {"cell": {"a": 6.699, "b": 3.861, "c": 6.743, "beta": 109.27}, "sites": [["Sc", "2m", 0.2505, 0, 0.7654], ["Sc", "2n", 0.2418, 0.5, 0.2354], ["Si", "1a", 0, 0, 0], ["As", "1e", 0.5, 0.5, 0], ["Se", "1f", 0, 0.5, 0.5], ["Se", "1g", 0.5, 0, 0.5]], "relaxed_in": "r²SCAN", "starting_structure": "a calculated one from the Alexandria database"}, "values": {"unscreened_plasma_energy_of_free_electrons_eV": 3.73, "least_unscreened_plasma_energy_over_polarisations_eV": 3.56, "polarisation_of_plasmon_and_onset": "none, as they are those of the mean ε", "lowest_plasmon_eV": 17.7, "interband_onset_eV": null, "reflectance_percent": {"450 nm": 35, "550 nm": 39, "633 nm": 41, "650 nm": 41}, "permittivity_at_633_nm": {"ε1": 6.4, "ε2": 13}, "interband_ε2": {"0.5 eV": 0.94, "0.75 eV": 1.9, "1 eV": 4.2, "1.25 eV": 8.1, "1.5 eV": 10, "2 eV": 13, "3 eV": 9.3, "5 eV": 8.3}, "colour_CIELAB": {"L*": 69, "a*": 1, "b*": 6, "C*": 6}, "sunlight_absorbed_by_an_opaque_piece_percent": 59, "daylight_through_a_10_nm_film_percent": 38, "width_of_hyperbolic_range_eV": 0.0, "absorption_of_a_small_sphere_in_water_um2_per_um3": {"400 to 700 nm": 16, "700 to 1350 nm": 6.4}, "mean_interband_ε2_from_800_to_2500_nm": 5.1}, "ground_state": {"method": "r²SCAN", "program": "dft", "energy_above_hull_meV_per_atom": 8, "magnetic_order": "none"}, "notes_on_the_results": {"notes": ["The free electrons' plasma energy is 3.73 eV (3.8 along b, 3.8 at 3° from a and 3.6 nearly perpendicular to the ab plane). The mean ε₁ first rises through zero at 0.90 eV, but with an ε₂ of 5.1 that is too damped to count as a plasmon. The lowest zero that is sharp, or has little loss, is the plasmon at 17.70 eV.", "Up to 8 eV, the mean ε₂ of the transitions between bands has a local peak of 13 at 2.0 eV. It is already over 1 at 0.3 eV, the lowest energy that is looked at, so no onset is given. A clear window, in which it stays under 1 just above the plasmon, is looked for only where the plasmon lies under 5 eV.", "At 633 nm, depending on the polarisation, the reflectance runs from 39 to 44%, a contrast of 5 points.", "Between 0.5 and 5 eV, a small sphere of it in water absorbs with its most prominent peak at 0.81 eV, where its cross-section for each volume is 18 μm² per μm³ and ε is −2.8 + 3.0i for the polarisation that absorbs most. By 5 eV that cross-section has risen further, to 45. The sphere's plasmon needs ε₁ near −3.5 and a small ε₂.", "From 5.45 eV to 7.02 eV, ε₁ is negative for one polarisation and positive for another, and that is the widest of several such stretches. But to count as hyperbolic it has to be larger in size than ε₂ in both, and no such range is 0.05 eV wide. Within that stretch it comes nearest at 6.23 eV, where ε is −1.1 + 6.9i along a and 1.0 + 6.4i perpendicular to the ab plane."]}, "run_times": {"this_property": ["r²SCAN single point with independent-particle optics (8 atoms, 384 k-points, 192-point k-mesh for the optics, 117 bands, k·p interpolation between the k-points): 89 s on 4 vCPUs (AMD EPYC)."]}}